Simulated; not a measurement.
{"film": "amorphous GeO₂", "guest": "In", "method": "Plane-wave PAW DFT in our DFT code, at Γ, in fixed periodic cells with one added atom of the guest. Many starts were proposed by a learned potential, and r²SCAN found every structure here, with a cutoff of 330 eV, coarse grids and a held total spin. Energies are single points at those structures, with a free spin and the program's search for lower electronic states, in r²SCAN, r²SCAN+rVV10 and PBEsol at 570 eV, and in HSE06 and DD-PBE0 at 510 eV. (The cutoffs are smooth, and the program's warnings quote their upper ends, 10% higher.) Another method may prefer another site, spin or path than r²SCAN's. DD-PBE0 is PBE0 with 1/ε∞ of exact exchange, here 0.4. A full shell with a wide gap was tested for a magnetic state only in r²SCAN. There is no spin–orbit coupling, and no thermal or zero-point term. A cell's highest filled and lowest empty Kohn–Sham levels are given where they lie at the guest, shifted for its images, which can put them outside the gap.", "cells": "The film is modelled by 6 periodic cells, with no surface, which were chosen from 11 for a low energy and a wide gap. First the learned potential PET-MAD-S 1.6 quenched them from the melt at a median rate of about 60 K/ps, with springs to keep hot anions from pairing. r²SCAN, in an earlier build of our DFT code, then aged each by keeping whichever of over 100 local disturbances lowered it, and r²SCAN+rVV10 relaxed it to zero stress. This record uses 2 of them.", "check_against_measurements": "We found no measured energy of solution or charge level to check these against. Ten ions' bonds in silica, two silicate glasses and As₂Se₃ were a mean of 3.7% from those in X-ray absorption, and mostly too long, which missed our mark of 3%. The measured ions have compensating charges nearby, which these lack, and six are in a glass of another composition.", "known_errors": "Cells scatter by a median 0.14 eV, and in 10 trials another seed's first search moved the stablest energy by a mean of 0.15 eV (each about 6% of a typical one), and at worst by 0.65 eV. In cells four times as large, 9 energies at charge +1 moved by a mean of 0.02 eV (about 1%), 16 at +2 by 0.10 eV (2%), and 10 at higher charges by 0.25 eV (5%), and at worst by 0.53 eV. About a tenth of charged sites have a potential that is centred away from the guest, and can be further off. VASP's r²SCAN, at the same structures, differed from 21 energies of solution by a mean of 0.04 eV (1.5%). A search twice as hard found a site over 0.1 eV lower for 16 of 81 charges, and ended that much higher for 3. Real films have rarer and deeper sites, and other defects, than a few small cells do, and their density may differ.", "film_alone": {"atoms_in_a_cell": {"Ge": 36, "O": 72}, "density_g_per_cm3": 3.45, "r²SCAN_permittivity_at_Γ_as_a_median_of_three_cells": {"static": 5.12, "optical": 2.5}, "gap_at_Γ_eV": {"r²SCAN": 4.08, "r²SCAN+rVV10": 4.04, "PBEsol": 3.39, "HSE06": 5.33, "DD-PBE0": 7.73}}, "definitions": "An energy of solution is that of moving one atom from its own crystal (tetragonal In, relaxed in each semilocal method on a dense mesh), or from the vacuum, to the lowest site found in a cell. Any electrons go to or from the middle of that method's gap. A real contact sets another Fermi level, and each eV higher adds the charge × 1 eV, so a negative energy needn't mean that the metal dissolves. A charge is the whole cell's, and needn't be the guest's oxidation state. Its images are corrected by Kumagai and Oba's scheme. Charges from 0 to +3 were tried. A learned potential relaxed over 100 starts in a cell, in its voids and its bonds, and at each charge r²SCAN relaxed the lowest few and some others. The guest replaces no atom, so a slow reaction with the film could end lower. A charge has values only if r²SCAN leaves no loose electron, hole or spin in the film in at least half of the cells, though the film's own bonds may take up or give a pair of electrons. A level under 0 or over the gap lies in a band. Two of the film's atoms count as bonded up to 0.33 Å over their covalent radii's sum, unless both are Si, Ge, B or P and they share two or more N, O or C neighbours. A bond is listed as broken or made only if their distance also changes by over 0.5 Å, and a metal's contacts with metals, Si or Ge aren't listed.", "stablest_charge_at_mid-gap": {"r²SCAN": "+1", "r²SCAN+rVV10": "+1", "PBEsol": "+1", "HSE06": "+1", "DD-PBE0": "+1"}, "its_mean_energy_of_solution_eV": {"from_its_crystal": {"r²SCAN": -1.2, "r²SCAN+rVV10": -1.3, "PBEsol": -1.0}, "from_the_free_atom": {"r²SCAN": -3.6, "r²SCAN+rVV10": -3.94, "PBEsol": -3.73, "HSE06": -3.62, "DD-PBE0": -3.77}}, "references'_moments_μB": {"the_free_atom": 1.0}, "mean_charge_levels_over_the_valence_edge_eV": {"r²SCAN": {"+3/+1": 1.13, "+1/0": 3.49}, "r²SCAN+rVV10": {"+3/+1": 1.14, "+1/0": 3.47}, "PBEsol": {"+3/+1": 0.91, "+1/0": 3.24}, "HSE06": {"+3/+1": 1.89, "+1/0": 4.68}, "DD-PBE0": {"+3/+1": 3.33, "+1/0": 6.19}}, "methods_agree_on": {"the_stablest_charge": true, "the_sign_from_its_crystal": true, "the_sign_from_the_free_atom": true}, "by_charge": {"0": {"mean_from_its_crystal_eV": {"r²SCAN": 0.25, "PBEsol": 0.54}, "mean_from_the_free_atom_eV": {"r²SCAN": -2.15, "r²SCAN+rVV10": -2.49, "PBEsol": -2.19, "HSE06": -1.6, "DD-PBE0": -1.44}, "r²SCAN_lowest_sites": {"cell 1": {"from_its_crystal_eV": 0.38, "film's_bonds_changed": {"broken": {"Ge–O": 1}}, "neighbours_Å": "O 2.04, O 2.24, O 2.28", "guest's_Bader_charge_e": 1.45, "cell's_moment_μB": 1.0, "guest's_Hirshfeld_moment_μB": 0.62, "highest_filled_level": {"over_the_film's_valence_edge_eV": 2.26, "share_on_the_guest": 0.5}, "lowest_empty_level": {"over_the_film's_valence_edge_eV": 3.54, "share_on_the_guest": 0.44}, "atoms_within_3.6_Å_of_the_guest_xyz": "O 0.16 -1.89 0.74; O -1.88 -0.08 -1.21; O 0.65 0.02 -2.18; O -2.53 0.38 1.26; O -0.03 -0.14 2.99; Ge -1.22 -0.30 -3.10; Ge -3.36 0.10 -0.27; O 1.15 3.22 -0.73; Ge 0.46 -3.54 0.41"}, "cell 2": {"from_its_crystal_eV": 0.12, "film's_bonds_changed": {"broken": {"Ge–O": 1}}, "neighbours_Å": "O 2.07, O 2.21, O 2.27", "guest's_Bader_charge_e": 1.39, "cell's_moment_μB": 1.0, "guest's_Hirshfeld_moment_μB": 0.64, "highest_filled_level": {"over_the_film's_valence_edge_eV": 2.07, "share_on_the_guest": 0.45}, "lowest_empty_level": {"over_the_film's_valence_edge_eV": 3.42, "share_on_the_guest": 0.5}, "atoms_within_3.6_Å_of_the_guest_xyz": "O 0.57 1.69 1.04; O 0.67 -1.52 1.45; O -1.60 -0.33 1.57; O 2.63 -0.86 -0.13; O -2.45 1.95 0.30; Ge -2.36 1.21 1.88; Ge 2.38 -1.84 1.33; Ge -0.60 -1.40 2.93; O 1.95 -0.71 -2.80; Ge 0.86 3.33 0.60"}}}, "+1": {"mean_from_its_crystal_eV": {"r²SCAN": -1.2, "r²SCAN+rVV10": -1.3, "PBEsol": -1.0}, "mean_from_the_free_atom_eV": {"r²SCAN": -3.6, "r²SCAN+rVV10": -3.94, "PBEsol": -3.73, "HSE06": -3.62, "DD-PBE0": -3.77}, "r²SCAN_lowest_sites": {"cell 1": {"from_its_crystal_eV": -1.28, "charge_correction_in_that_eV": 0.32, "film's_bonds_changed": "none", "neighbours_Å": "none (the nearest is O at 2.87)", "guest's_Bader_charge_e": 0.93, "cell's_moment_μB": 0, "highest_filled_level": {"over_the_film's_valence_edge_eV": 0.05, "share_on_the_guest": 0.57}, "atoms_within_3.6_Å_of_the_guest_xyz": "O -0.84 2.35 1.42; O -2.71 -0.90 0.60; O 0.57 -0.84 2.75; O 1.77 2.20 0.88; O -1.67 -0.70 -2.45; O -1.75 1.98 -1.85; O 3.30 -0.94 -0.54; O -1.45 -3.20 -0.54"}, "cell 2": {"from_its_crystal_eV": -1.12, "charge_correction_in_that_eV": 0.33, "film's_bonds_changed": "none", "neighbours_Å": "O 2.59", "guest's_Bader_charge_e": 0.92, "cell's_moment_μB": 0, "highest_filled_level": {"over_the_film's_valence_edge_eV": -0.14, "share_on_the_guest": 0.61}, "atoms_within_3.6_Å_of_the_guest_xyz": "O -0.71 0.85 2.34; O 2.28 0.58 -1.36; O -2.06 2.02 -0.88; O 2.24 1.89 1.01; O -0.15 3.16 0.98"}}}, "+2": {"mean_from_its_crystal_eV": {"r²SCAN+rVV10": -0.31, "PBEsol": -0.09}, "mean_from_the_free_atom_eV": {"r²SCAN": -2.55, "r²SCAN+rVV10": -2.96, "PBEsol": -2.81, "HSE06": -2.58, "DD-PBE0": -2.95}, "r²SCAN_lowest_sites": {"cell 1": {"charge_correction_in_that_eV": 1.15, "film's_bonds_changed": {"made": {"Ge–O": 1}}, "neighbours_Å": "O 2.20, O 2.29, O 2.31, O 2.33, O 2.54", "guest's_Bader_charge_e": 1.51, "cell's_moment_μB": 1.0, "guest's_Hirshfeld_moment_μB": 0.6, "highest_filled_level": {"over_the_film's_valence_edge_eV": 0.63, "share_on_the_guest": 0.53}, "lowest_empty_level": {"over_the_film's_valence_edge_eV": 1.8, "share_on_the_guest": 0.44}, "atoms_within_3.6_Å_of_the_guest_xyz": "O 0.02 1.86 1.18; O 0.75 -2.01 -0.81; O 2.19 -0.46 0.58; O -0.53 -0.29 2.25; O 0.84 2.03 -1.27; Ge 2.41 -2.09 -0.15; Ge 0.54 3.16 0.07; Ge -0.91 1.46 2.73; O -0.73 0.94 -3.23"}, "cell 2": {"from_its_crystal_eV": -0.26, "charge_correction_in_that_eV": 1.09, "film's_bonds_changed": {"made": {"Ge–O": 1}}, "neighbours_Å": "O 2.20, O 2.26, O 2.35, O 2.53", "guest's_Bader_charge_e": 1.49, "cell's_moment_μB": 1.0, "guest's_Hirshfeld_moment_μB": 0.6, "highest_filled_level": {"over_the_film's_valence_edge_eV": 0.34, "share_on_the_guest": 0.52}, "lowest_empty_level": {"over_the_film's_valence_edge_eV": 1.51, "share_on_the_guest": 0.47}, "atoms_within_3.6_Å_of_the_guest_xyz": "O -1.33 1.44 -1.00; O -0.94 0.76 1.91; O 1.64 1.68 0.09; O 1.76 -0.18 -1.80; O 0.10 -1.62 2.16; O -0.72 -0.38 -2.96; Ge 2.65 1.28 -1.35; Ge -0.80 -0.51 3.20; Ge -1.51 1.16 -2.77; Ge 0.96 -0.68 -3.32; Ge -1.15 2.50 2.23"}}}, "+3": {"mean_from_its_crystal_eV": {"r²SCAN": 0.63, "r²SCAN+rVV10": 0.45, "PBEsol": 0.58}, "mean_from_the_free_atom_eV": {"r²SCAN": -1.77, "r²SCAN+rVV10": -2.19, "PBEsol": -2.15, "HSE06": -2.06, "DD-PBE0": -2.69}, "r²SCAN_lowest_sites": {"cell 1": {"from_its_crystal_eV": 0.6, "charge_correction_in_that_eV": 2.39, "film's_bonds_changed": {"made": {"Ge–O": 2}}, "neighbours_Å": "O 2.09, O 2.12, O 2.21, O 2.22, O 2.31, O 2.31", "guest's_Bader_charge_e": 2.05, "cell's_moment_μB": 0, "atoms_within_3.6_Å_of_the_guest_xyz": "O -1.73 -0.61 1.01; O 2.02 -0.65 0.03; O 0.89 2.02 -0.19; O -0.24 0.74 -2.08; O -0.14 -1.72 -1.53; O 0.54 -1.22 1.89; Ge 1.19 1.83 -1.99; Ge -1.11 -1.64 2.38; Ge 2.01 -2.09 1.28; Ge -0.34 -0.77 -3.06; O -3.17 1.07 -0.43; Ge 3.26 -0.33 -1.23; Ge -3.33 0.24 1.08; O 2.57 0.86 -2.32"}, "cell 2": {"from_its_crystal_eV": 0.67, "charge_correction_in_that_eV": 2.13, "film's_bonds_changed": {"broken": {"Ge–O": 1}, "made": {"Ge–O": 2}}, "neighbours_Å": "O 1.97, O 2.12, O 2.16, O 2.36, O 2.42", "guest's_Bader_charge_e": 1.99, "cell's_moment_μB": 0, "lowest_empty_level": {"over_the_film's_valence_edge_eV": 1.5, "share_on_the_guest": 0.26}, "atoms_within_3.6_Å_of_the_guest_xyz": "O 1.92 0.46 0.09; O -1.38 1.31 -0.94; O -1.16 0.56 1.73; O -0.22 -0.46 -2.31; O 0.00 -1.70 1.73; Ge -1.29 0.93 -2.70; Ge -0.94 -0.74 2.97; Ge 2.80 0.79 -1.37; Ge -1.37 2.31 2.10; O 0.22 2.99 1.69"}}}}, "run_times": ["the guest's starting places, by geometry alone, 2 runs: 10 to 12 s each on 4 vCPUs (AMD EPYC 9755).", "relaxations with a learned potential, and not DFT, 16 runs (109 atoms): 3 to 21 s each on one shared H100.", "relaxations at each charge, in r²SCAN at the searches' cutoff, in our DFT code, 2 runs (109 atoms): 74 to 94 s each on one H100.", "single points in r²SCAN, then r²SCAN+rVV10, then PBEsol, with the search for lower states, in our DFT code, 10 runs (108 to 109 atoms): 54 to 456 s each on 8 vCPUs (AMD EPYC, AMD EPYC 9755).", "single points in HSE06, then DD-PBE0, with the search for lower states, in our DFT code, 2 runs (108 atoms): 15 s each on one H200.", "single points in HSE06, then DD-PBE0, with the search for lower states, in our DFT code, 8 runs (109 atoms): 16 to 28 s each on one H100.", "relaxations of the film with the guest taken out, in r²SCAN at the searches' cutoff, in our DFT code, 2 runs (108 atoms): 549 to 551 s each on 4 vCPUs (AMD EPYC 9755).", "the free atom in r²SCAN, in our DFT code (1 atoms): 252 s on 8 vCPUs (AMD EPYC).", "the free atom in r²SCAN+rVV10, in our DFT code (1 atoms): 210 s on 8 vCPUs (AMD EPYC).", "the free atom in PBEsol, in our DFT code (1 atoms): 164 s on 8 vCPUs (AMD EPYC).", "the free atom in HSE06, in our DFT code (1 atoms): 143 s on 8 vCPUs (AMD EPYC).", "the free atom in DD-PBE0, in our DFT code (1 atoms): 325 s on 8 vCPUs (AMD EPYC 9755).", "the guest's own crystal, relaxed in r²SCAN, in our DFT code (1 atoms): 46 s on 8 vCPUs (AMD EPYC).", "the guest's own crystal, relaxed in r²SCAN+rVV10, in our DFT code (1 atoms): 32 s on 8 vCPUs (AMD EPYC).", "the guest's own crystal, relaxed in PBEsol, in our DFT code (1 atoms): 26 s on 8 vCPUs (AMD EPYC)."]}